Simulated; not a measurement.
{"formula": "Hf5Zr", "space_group": "P-62m", "property": "electric field gradients and quadrupole couplings", "method": {"name": "r²SCAN", "program": "dft", "known_error": "In our tests on 74 crystals, 83 quadrupole couplings of various elements lay typically 10% from the measured ones, and within 25% four times in five, though small ones can be far off."}, "notes": ["The gradients are for atoms at rest. Vzz is the tensor's principal value of largest size. A coupling is the size of eQVzz/h, for the isotope's tabulated quadrupole moment Q (Stone, IAEA, INDC(NDS)-0833, 2021). A site's number counts its element's sites in the structure's order.", "Spin–orbit coupling is left out, which can move the gradients at and beside Hf. In our tests it moved some heavy elements' by next to nothing, and Bi's in Bi₂Se₃ by over half."], "caution": "Some of these results are doubtful; see the notes after them.", "structure": {"cell": {"a": 5.555, "c": 5.064}, "sites": [["Hf", "2c", "1/3", "2/3", 0], ["Hf", "3g", 0.3365, 0, 0.5], ["Zr", "1a", 0, 0, 0]], "relaxed_in": "r²SCAN", "starting_structure": "a calculated one from the Open Quantum Materials Database"}, "values": {"sites": {"Hf1": {"Vzz_1e21_V_per_m2": 7.28, "asymmetry": 0.0, "Vzz_axis": "along c", "isotope": "177Hf", "quadrupole_coupling_size_MHz": 593, "highest_NQR_line_MHz": 127}, "Hf2": {"Vzz_1e21_V_per_m2": 9.82, "asymmetry": 0.23, "Vzz_axis": "along c", "isotope": "177Hf", "quadrupole_coupling_size_MHz": 800, "highest_NQR_line_MHz": 171}, "Zr": {"Vzz_1e21_V_per_m2": 5.02, "asymmetry": 0.0, "isotope": "91Zr", "quadrupole_coupling_size_MHz": 21.4, "highest_NQR_line_MHz": 6.41}}}, "ground_state": {"method": "r²SCAN", "program": "dft", "energy_above_hull_meV_per_atom": 12, "magnetic_order": "none"}, "notes_on_the_results": {"notes": ["At Zr, a coarser mesh of k-points may change the gradient by up to a quarter, or by 0.04 × 10²¹ V/m² where it is small."]}, "run_times": {"this_property": ["r²SCAN single point with electric field gradients (6 atoms, 3,600 k-points): 24 s on 16 vCPUs (AMD EPYC).", "r²SCAN single point with electric field gradients (6 atoms, 1,872 k-points): 44 s on 4 vCPUs (AMD EPYC).", "Together these used 9.3 vCPU-minutes."]}}